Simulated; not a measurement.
{"formula": "W2MoSe4S2", "space_group": "P3m1", "property": "electronic permittivity and Born charges", "method": {"name": "HSE06 perturbation theory, with the ions held, on the structure from r²SCAN+rVV10", "program": "dft", "known_error": "In our tests of HSE06 on 19 crystals without moments, the electronic permittivity was typically 2% from the measured one, and at worst 35% too low."}, "notes": ["The indices and the reflectance, at normal incidence, hold well below the gap and above the vibrations, and the polarisability is by Clausius and Mossotti's relation. A single permittivity is a mean over directions, and the single index and the reflectance follow from the mean electronic permittivity. The principal indices are listed lowest first, and the birefringence is their spread.", "Tensors have x along a and y in the plane of a and b, and a Born tensor is that of the atom at its site's listed position, with a row for each direction of the field. An element's sites are numbered in the structure's order.", "The structure's stability wasn't tested in HSE06.", "The values leave out spin–orbit coupling.", "The remaining notes are on the crystal's structure and ground state.", "With spin–orbit coupling a gap in r²SCAN+rVV10 is usually too narrow, so it needn't be nearer the real one than the gap without."], "caution": "Some of these results are doubtful; see the notes after them.", "values": {"electronic_permittivity": 10.9, "refractive_index": 3.3, "principal_refractive_indices": [2.269, 3.709, 3.709], "birefringence": 1.439, "reflectance_below_the_gap": 0.286, "electronic_polarisability_Å3_per_formula_unit": 33.6, "electronic_permittivity_tensor": [[13.8, 0, 0], [0, 13.8, 0], [0, 0, 5.15]], "born_charges_e": [{"site": "W1", "mean": -0.4, "tensor": [[-0.45, 0, 0], [0, -0.45, 0], [0, 0, -0.31]]}, {"site": "W2", "mean": -1.0, "tensor": [[-1.25, 0, 0], [0, -1.25, 0], [0, 0, -0.48]]}, {"site": "Mo", "mean": -1.4, "tensor": [[-1.83, 0, 0], [0, -1.83, 0], [0, 0, -0.55]]}, {"site": "Se1", "mean": 0.49, "tensor": [[0.62, 0, 0], [0, 0.62, 0], [0, 0, 0.22]]}, {"site": "Se2", "mean": 0.5, "tensor": [[0.63, 0, 0], [0, 0.63, 0], [0, 0, 0.23]]}, {"site": "Se3", "mean": 0.71, "tensor": [[0.91, 0, 0], [0, 0.91, 0], [0, 0, 0.29]]}, {"site": "Se4", "mean": 0.7, "tensor": [[0.91, 0, 0], [0, 0.91, 0], [0, 0, 0.27]]}, {"site": "S1", "mean": 0.21, "tensor": [[0.23, 0, 0], [0, 0.23, 0], [0, 0, 0.19]]}, {"site": "S2", "mean": 0.2, "tensor": [[0.23, 0, 0], [0, 0.23, 0], [0, 0, 0.14]]}]}, "structure": {"cell": {"a": 3.254, "c": 19.984}, "sites": [["W", "1a", 0, 0, 0], ["W", "1b", "1/3", "2/3", 0.32], ["Mo", "1a", 0, 0, 0.6505], ["Se", "1a", 0, 0, 0.2358], ["Se", "1a", 0, 0, 0.4042], ["Se", "1b", "1/3", "2/3", 0.5667], ["Se", "1b", "1/3", "2/3", 0.7344], ["S", "1b", "1/3", "2/3", 0.0768], ["S", "1b", "1/3", "2/3", 0.9232]], "relaxed_in": "r²SCAN+rVV10", "starting_structure": "a calculated one from the Alexandria database"}, "ground_state": {"method": "r²SCAN+rVV10", "program": "dft", "energy_above_hull_meV_per_atom": 21, "magnetic_order": "none"}, "notes_on_the_results": {"notes": ["Those differ slightly, which adds to the error of any difference between the runs, and can by itself fail a check.", "The field's k-mesh was a little too coarse. So HSE06's response is corrected by two thirds of the change that r²SCAN shows from that mesh to a converged one, since HSE06's electronic permittivity changed by about that share in our tests. Uncorrected, the mean electronic permittivity is 10.78.", "Where the gap without exact exchange is narrow or closed, as it is here, HSE06's electronic permittivity can be far off.", "The remaining notes are on the crystal's structure and ground state.", "In a separate calculation of its elastic constants at 0 K, a strain lowered the structure's energy, so it came out mechanically unstable. These values are for it undistorted.", "At its size, the gap in r²SCAN+rVV10 is typically 20 to 40% too narrow, by our tests, and can be under half the real one."]}, "run_times": {"this_property": ["HSE06 single point (9 atoms, 98 k-points): 31 s on 16 vCPUs (AMD EPYC).", "HSE06 DFPT permittivity and Born charges with their ground state (9 atoms, 98 k-points): 6.5 min on 32 vCPUs (AMD EPYC).", "r²SCAN DFPT permittivity and Born charges with their ground state (9 atoms, 98 k-points): 50 s on 16 vCPUs (AMD EPYC).", "r²SCAN DFPT permittivity and Born charges with their ground state (9 atoms, 144 k-points, further k-points of its own for the field's response): 29 s on 16 vCPUs (AMD EPYC).", "Together these used 3.9 vCPU-hours."]}}